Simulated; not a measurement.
{"formula": "Ag2MgGeO4", "space_group": "I-4", "property": "point defect", "of": {"defect": "Mg on Ge's site"}, "method": {"name": "HSE06 supercell at one k-point, with the atoms held where r²SCAN left them after a search in PBEsol, and corrected for its size", "program": "VASP 6.6.1, with our DFT code for the band gap and the permittivities, and pydefect 0.10.1 for the correction", "known_error": "This sort of defect wasn't checked systematically, but donors' levels deeper than 0.1 eV were 0.3 eV from measured ones on average, and anion vacancies' 0.5 eV."}, "notes": ["Charges from +2 to −2 were calculated, in a supercell of 64 atoms whose images lie 10.1 Å apart. There, at one mean-value k-point, away from Γ, VASP relaxed 18 defect structures with PBEsol, and then, with r²SCAN, the best at each charge that the defect held. A relaxation stops, often at its first step in the second functional, once it is predicted to gain under 4 meV more in the first or 8 meV in the second, and that gain is counted. One that runs out of steps may have up to 50 meV left. The size correction (after Kumagai and Oba) uses a static permittivity of 8.4 to 12.4 by axis.", "VASP then ran HSE06 on six of the defect's structures and on the perfect cell, with the atoms held. Those are the states that were stable in r²SCAN or might become so, and the hybrid hasn't tested any other charge. The valence-band top is the perfect cell's highest level, moved by r²SCAN's step from its k-point to the true top, and the gap of 2.0 eV is HSE06's by our DFT code.", "Each charge's spin was chosen at a k-point that splits degenerate levels, and in PBEsol unless another came close there, so a higher one may be the true one. Only the nearest neighbours are listed, so longer bonds may be left out.", "The remaining notes are on the crystal's structure and ground state.", "r²SCAN puts Cu's and Ag's filled d levels too high, so such a compound's gap is typically 0.8 to 1.5 eV too narrow, and can close."], "caution": "Some of these results are doubtful; see the notes after them.", "values": {"host_band_gap_eV": 1.98, "stable_charges": [0, -1, -2], "further_charges_may_be_stable": true, "transition_levels": [{"charges": "0/-1", "above_valence_band_eV": 0.91, "below_conduction_band_eV": 1.07}, {"charges": "-1/-2", "above_valence_band_eV": 1.58, "below_conduction_band_eV": 0.4}]}, "structure": {"cell": {"a": 5.054, "c": 8.599}, "sites": [["Ag", "2a", 0, 0, 0], ["Ag", "2c", 0, 0.5, 0.25], ["Mg", "2b", 0, 0, 0.5], ["Ge", "2d", 0, 0.5, 0.75], ["O", "8g", 0.1624, 0.2665, 0.6324]], "relaxed_in": "r²SCAN", "starting_structure": "a calculated one from the Alexandria database"}, "ground_state": {"method": "r²SCAN", "program": "our DFT code", "energy_above_hull_meV_per_atom": 42, "magnetic_order": "none"}, "notes_on_the_results": {"notes": ["The study in r²SCAN has these doubts. At a charge of +2, but for the move of the valence-band top to HSE06's, holes are bound hardly more deeply than in the perfect crystal, if at all, and may lie on the host. So that charge isn't counted. Whether a charge more positive than 0 is stable isn't known, since that turns on an energy that this method can't give. The hybrid ran only on its structures, so a level beside a charge of +2 isn't settled here either.", "A carrier that is widely spread in r²SCAN isn't shown to be localised in the hybrid. In so small a cell its exchange with itself and the size correction then make its level too deep, so that isn't settled.", "A charge of +1 or +2 isn't counted, since its last carriers may belong to the host, and stay near the defect only in so small a cell. But it may be a real state of the defect.", "As the Fermi level rises through the gap, the defect's charge seems to go from +2 to +1, then 0, then −1, then −2. (+2/+1) isn't settled, and came out 0.03 eV above the valence-band top and 1.95 eV below the conduction-band bottom. (+1/0) isn't settled, and came out 0.65 eV above the valence-band top and 1.33 eV below the conduction-band bottom. (0/−1) lies 0.91 eV above the valence-band top and 1.07 eV below the conduction-band bottom. (−1/−2) lies 1.58 eV above the valence-band top and 0.40 eV below the conduction-band bottom.", "Counting from the valence-band top, the study from r²SCAN's energies, in the same gap, has (+2/0) at 0.30 eV; (0/−1) at 1.40 eV; (−1/−2) at 1.93 eV. Not all of that study's levels are settled.", "At a charge of −2, it has 4 O at 1.92 Å, where Ge had 4 O at 1.76 Å. At a charge of −1, with one unpaired electron and 65% of the atoms' spin on one Ag and one O, it has 4 O at 1.90 to 1.97 Å, where Ge had 4 O at 1.76 Å. At a charge of 0, with two unpaired electrons and 70% of the atoms' spin on four O and four Ag, it has 4 O at 1.93 Å, where Ge had 4 O at 1.76 Å. At a charge of +1, with three unpaired electrons, it has 4 O at 1.93 Å, where Ge had 4 O at 1.76 Å. At a charge of +2, with four unpaired electrons, it has 4 O at 1.94 Å, where Ge had 4 O at 1.76 Å.", "That near the valence-band top, and at so high a charge, (+2/+1) may not lie in the gap at all, given the error of the correction for the cell's size."]}, "run_times": {"this_property": ["Our DFT code, r²SCAN single point (8 atoms, 75 k-points): 3 s on 4 vCPUs (AMD EPYC 9R05).", "Our DFT code, HSE06 single point with band energies (8 atoms, 128 k-points, bands at 1 k-point): 35 s on 16 vCPUs (Intel Xeon).", "Our DFT code, r²SCAN single point with band energies (8 atoms, 6×6×6 k-mesh, bands at 4 k-points): 6 s on 4 vCPUs (Intel Xeon 6975P-C).", "Our DFT code, r²SCAN DFPT Γ-point phonons, permittivity and Born charges with their ground state (8 atoms, 6×6×6 k-mesh, further k-points of its own for the field's response): 1.9 min on 4 vCPUs (AMD EPYC 9R45).", "pydefect, finite-size charge corrections, 28 runs: 2 to 4 s each on 4 vCPUs, summing to 62 s.", "Its runs, timed or not, include those on the perfect crystal, and the semilocal search for the defect's structures."]}}